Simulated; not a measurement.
{"formula": "Ac2AsO2", "space_group": "P-1", "property": "relaxed structure and formation energy", "method": {"name": "r²SCAN", "program": "dft", "known_error": "On oxides and halides in our tests, it missed measured formation enthalpies by 0.07 eV per atom and volumes by 1% on average."}, "notes": ["The values with spin–orbit coupling rest on a further run, with no atom moved. All the others leave it out.", "The hull is built from a list of measured and predicted phases of these elements, in the same method. Most of those were relaxed by a learned potential and then loosely by DFT, which in a few left the potential's cell as it was.", "A label such as Ac1 counts that element's sites, in the structure's order.", "The formation energy is relative to fcc Ac, black As (not its usual form) and O₂ molecules.", "Our list of phases has no other structure of this formula, so none was compared.", "Actinium has no stable isotope, so this crystal is radioactive.", "The gap in r²SCAN is typically 20 to 30% too narrow, by our tests."], "values": {"formation_energy_eV_per_atom": -2.873, "energy_above_hull_meV_per_atom": 38, "cohesive_energy_eV_per_atom": 5.99, "band_gap_eV": 1.24, "gap_is_direct": false, "least_direct_gap_eV": 1.3, "density_g_per_cm3": 8.18, "volume_Å3_per_atom": 22.77, "magnetic_order": "none", "formation_energy_with_spin_orbit_eV_per_atom": -2.872, "band_gap_with_spin_orbit_eV": 1.2, "least_direct_gap_with_spin_orbit_eV": 1.27, "dimensions_of_bonding": 3, "is_polar": false, "nearest_neighbours_Å": {"Ac–O": 2.44, "As–As": 2.59}, "neighbours": {"Ac1": "4 O at 2.44 to 2.57 Å and 3 As (1 at 3.23, 1 at 3.43 and 1 at 3.56 Å) [1 more As at 3.96 Å]", "Ac2": "4 O at 2.45 to 2.57 Å, 4 As at 3.37 to 3.82 Å and 5 Ac at 3.71 to 4.15 Å", "As": "1 As at 2.59 Å and 6 Ac at 3.23 to 3.64 Å", "O1": "4 Ac at 2.46 to 2.57 Å", "O2": "4 Ac at 2.44 to 2.57 Å"}, "shortest_distances_of_other_pairs_Å": {"Ac–Ac": 3.59}, "lowest_mixture_of_other_formulas": [{"formula": "Ac2O3", "space_group": "P-3m1", "share_of_atoms": 0.5, "formation_energy_eV_per_atom": -3.6, "structure_is_from": "the Materials Project"}, {"formula": "AcAsO", "space_group": "Cmcm", "share_of_atoms": 0.3, "formation_energy_eV_per_atom": -2.518, "structure_is_from": "Alexandria"}, {"formula": "AcAs", "space_group": "Fm-3m", "share_of_atoms": 0.2, "formation_energy_eV_per_atom": -1.782, "structure_is_by_analogy": true}], "energy_above_that_mixture_meV_per_atom": 38}, "structure": {"cell": {"a": 6.475, "b": 6.706, "c": 6.699, "alpha": 60.77, "beta": 63.89, "gamma": 75.75}, "sites": [["Ac", "2i", 0.0005, 0.1735, 0.1936], ["Ac", "2i", 0.3274, 0.5029, 0.3047], ["As", "2i", 0.4541, 0.0237, 0.8201], ["O", "2i", 0.0028, 0.7434, 0.4796], ["O", "2i", 0.2479, 0.5102, 0.9753]], "relaxed_in": "r²SCAN", "before_relaxation": {"source": "a calculated one from the Alexandria database", "space_group": "P-1", "cell": {"a": 6.479, "b": 6.718, "c": 6.757, "alpha": 60.7, "beta": 63.86, "gamma": 75.66}, "sites": [["Ac", "2i", 0.0012, 0.1733, 0.1939], ["Ac", "2i", 0.3271, 0.505, 0.3026], ["As", "2i", 0.452, 0.0242, 0.8203], ["O", "2i", 0.0025, 0.7444, 0.4805], ["O", "2i", 0.2486, 0.5107, 0.9757]]}}, "notes_on_the_results": {"notes": ["DFT reaches this structure both by itself and after a learned potential has taken the relaxation's first steps. No distortion of lower symmetry was looked for, except any that an order of spins or orbitals brings, so the crystal may be unstable against one.", "Through its 3 As and 4 O, Ac1 shares faces with 3 Ac, edges with 7 Ac, and corners with 7 Ac. Through its 4 As and 4 O, Ac2 shares faces with 4 Ac, edges with 7 Ac, and corners with 9 Ac.", "No moments survive from a start with parallel spins.", "The band gap is indirect, from the zone-boundary point k = (0, 0.5, 0.5) to a point near k = (0.42, 0.08, 0.5). The least direct gap lies at a point near k = (0.39, 0.17, 0.5). Here k is in the reciprocal axes of the conventional cell."]}, "run_times": {"relaxation_and_ground_state": ["The learned potential PET-MAD, first guess at the structure, which DFT may not use (10 atoms): 9 s on 4 vCPUs (Intel Xeon).", "r²SCAN single point, 3 runs (10 atoms): from 16 s (3×3×3 k-mesh) to 2.1 min (4×4×4 k-mesh, spin-polarised) on 4 vCPUs (Intel Xeon), summing to 4.2 min.", "r²SCAN single point (10 atoms, 6×6×6 k-mesh): 31 s on 16 vCPUs (Intel Xeon).", "r²SCAN relaxation (10 atoms, 6×6×6 k-mesh, 11 steps): 3.8 min on 16 vCPUs (Intel Xeon).", "r²SCAN relaxation (10 atoms, 3×3×3 k-mesh, 4 steps): 59 s on 4 vCPUs (Intel Xeon).", "r²SCAN single point with band energies, 2 runs (10 atoms, 4×4×4 k-mesh): 23 s (bands at 74 k-points) and 28 s (bands at 142 k-points) on 16 vCPUs (Intel Xeon).", "r²SCAN single point with band energies (10 atoms, 4×4×4 k-mesh, bands at 15 k-points): 33 s on 4 vCPUs (Intel Xeon).", "r²SCAN+SOC single point with band energies (10 atoms, 3×3×3 k-mesh, bands at 15 k-points): 59 s on 16 vCPUs (Intel Xeon).", "Together these used 2.0 vCPU-hours."]}}